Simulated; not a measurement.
{"formula": "VAuGa", "space_group": "C2/m", "property": "Mössbauer parameters", "of": {"nucleus": "197Au"}, "method": {"name": "r²SCAN", "program": "dft", "known_error": "Those of linear gold(I) were 11 to 38% too small, and those of square-planar gold(III) up to 1.9 mm/s off, most of all where the measured one is near zero. These runs use the DFT code's usual PAW data, as the ground state did."}, "notes": ["The hyperfine field rests on the calculated magnetic order, leaves out its orbital and dipolar parts, which can be as large, and isn't given as a value. It has hardly been tested at this nucleus, and may be several times off.", "Spin–orbit coupling is left out, which can move the gradients at and beside Au. In our tests it moved some heavy elements' by next to nothing, and Bi's in Bi₂Se₃ by over half.", "The gradients are those of the magnetic state, whose order, uneven filling of the orbitals or slight distortion can give a site a gradient or an asymmetry that the structure's symmetry forbids.", "The line was fitted to shifts from −1.47 to +2.45 mm/s, so one outside that range may be further off.", "The remaining notes are on the crystal's structure and ground state.", "r²SCAN can give a metal moments that are too large, or that the real one lacks, and can choose the wrong order.", "r²SCAN's large moments on V made several metals' volumes over 5% too large in our tests."], "structure": {"cell": {"a": 12.911, "b": 3.625, "c": 4.043, "beta": 96.11}, "sites": [["V", "2a", 0, 0, 0], ["V", "2d", 0, 0.5, 0.5], ["Au", "4i", 0.164, 0, 0.5743], ["Ga", "4i", 0.3459, 0, 0.9383]], "relaxed_in": "r²SCAN", "starting_structure": "a calculated one from the Alexandria database"}, "values": {"sites": {"Au": {"isomer_shift_mm_per_s": null, "quadrupole_splitting_mm_per_s": -2.23, "Vzz_1e21_V_per_m2": -20.4, "asymmetry": 0.41, "Vzz_axis": "towards a neighbouring Ga", "contact_hyperfine_field_T": null}}}, "ground_state": {"method": "r²SCAN", "program": "dft", "energy_above_hull_meV_per_atom": 0, "magnetic_order": "antiferromagnetic"}, "notes_on_the_results": {"notes": ["The parameters are for atoms at rest. Velocities are for the γ ray of 77.3 keV. The splitting has the sign of eQVzz, for the ground level's tabulated quadrupole moment Q of +547 mb (Stone, IAEA, INDC(NDS)-0833, 2021).", "At Au the isomer shift comes out as +3.46 mm/s.", "At Au the calculation gives a contact hyperfine field of size 9.0 T.", "By Löwdin's projections in the DFT code, Au's d orbitals hold 9.55 electrons, and dxy + dx²−y² − (dxz + dyz)/2 − dz² is +0.02, with z along the axis of Vzz. These counts move charge from anions to cations, so they compare only between sites with like neighbours, and to about 0.03 electron. A positive imbalance makes Vzz more positive, but uneven p orbitals, which aren't counted, often outweigh it.", "The isomer shift is against a source in Pt, from the density at the nucleus by a straight line that is fitted to the measured shifts of 12 sites. It misses those by nearly a fifth of their range, so the shift isn't given as a value."]}, "run_times": {"this_property": ["r²SCAN single point with electric field gradients, 3 runs (12 atoms, 1,040 k-points, spin-polarised): 78 s to 3.2 min each on 16 vCPUs (Intel Xeon), summing to 6.6 min.", "r²SCAN search for the lowest filling of the orbitals with electric field gradients (12 atoms, 1,040 k-points, spin-polarised): 3.2 min on 16 vCPUs (Intel Xeon).", "r²SCAN single point with electric field gradients on a coarser k-mesh as a check (12 atoms, 480 k-points, spin-polarised): 54 s on 16 vCPUs (Intel Xeon).", "r²SCAN single point (12 atoms, 486 k-points, spin-polarised): 64 s on 16 vCPUs (AMD EPYC).", "Together these used 3.1 vCPU-hours."]}}